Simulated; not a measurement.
{"formula": "Ca2Sb", "space_group": "I4/mmm", "property": "doping limits", "method": {"name": "r²SCAN+rVV10 supercells of the charged native defects, at one k-point, corrected for their size, and set against HSE06's band edges", "program": "VASP 6.6.1, with our DFT code for the band edges and the permittivity, and pydefect 0.10.1 for the correction", "known_error": "Where two crystals' limits differed by 0.75 eV or more, the one with the lower value had reached the higher measured carrier density in 26 of 26 p-type pairs, mostly against three oxides, and 36 of 47 n-type ones, and in wide gaps the limits can be too hopeful by 0.7 eV or more."}, "notes": ["A limit is the Fermi level at which the first of these native defects costs nothing, and says nothing of whether a dopant dissolves or is shallow."], "caution": "The crystal's structure or ground state is in some doubt; see the notes after the results.", "structure": {"cell": {"a": 4.74, "c": 16.645}, "sites": [["Ca", "4c", 0, 0.5, 0], ["Ca", "4e", 0, 0, 0.1752], ["Sb", "4e", 0, 0, 0.3644]], "relaxed_in": "r²SCAN+rVV10", "starting_structure": "a calculated one from the Materials Project"}, "values": {"host_band_gap_eV": 0.43, "p_type_limit_above_valence_band_eV": -0.56, "n_type_limit_below_conduction_band_eV": -0.65, "growth_for_these_limits": "the best for each doping"}, "ground_state": {"method": "r²SCAN+rVV10", "program": "our DFT code", "energy_above_hull_meV_per_atom": 0, "magnetic_order": "none"}, "notes_on_the_results": {"notes": ["The limits are from vacancies of Ca and Sb; interstitial Ca and Sb; the antisites Ca on Sb and Sb on Ca. Net charges are in brackets, with any spin. The elements' usual charges are no guide here, so each is taken with its electrons paired at growing charges of both signs, up to one that is too great for it, and beyond 4 only as far as its ions' full charges lead. One that involves only Ca keeps its usual charge, though. Unpaired electrons are tried where one of those states has a level for them. A listed state needn't be the defect's stable one anywhere in the gap, and at a high charge may include carriers that the host traps beside it. A defect that rebuilds its bonds in a way that wasn't calculated may cost less, which would make a limit too hopeful. The supercell has 48 atoms, and its images lie 9.5 Å apart. There, at one mean-value k-point, away from Γ, VASP relaxed 67 defect structures with PBEsol, and then, with r²SCAN+rVV10, each defect's best at each charge that it held. A relaxation stops, often at its first step in the second functional, once it is predicted to gain under 4 meV more in the first or 8 meV in the second, and that gain is counted. One that runs out of steps may have up to 50 meV left. The size correction (after Kumagai and Oba) uses a static permittivity of 17 to 20 by axis, from our DFT code's perturbation theory with r²SCAN. That functional gives this crystal a direct gap of only 0.19 eV, so the permittivity is a rough one, from a coarse k-mesh that avoids the points of high symmetry.", "Aligned by the mean electrostatic potential, HSE06's valence-band top lies 0.19 eV below r²SCAN+rVV10's, and its conduction-band bottom 0.17 eV above r²SCAN+rVV10's, whose gap is 0.08 eV with the supercell's settings. Spin–orbit coupling is left out, and may narrow that gap by up to a few tenths of an eV. The chemical potentials are bounded by the crystal's competing phases, calculated in our DFT code with r²SCAN+rVV10 at 0 K. Any lower form of its own formula is ignored.", "p-type limit: −0.56 eV, counted from the valence-band top into the gap, and so inside the band. Only with the Fermi level there would interstitial Ca (2+) cost nothing. This is in the growth that favours p-type doping most, with chemical potentials, counted from the elements at 0 K, of −0.03 eV for Ca and −3.14 eV for Sb, in equilibrium with solid Ca₅Sb₃ from the Materials Project.", "In that growth, with the Fermi level at the valence-band top, the formation energies, in the order in which the donors would pin it, are 1.11 eV for interstitial Ca (2+), 0.62 eV for the Sb vacancy (+), 2.04 eV for Ca on Sb (3+), 1.77 eV for Ca on Sb (2+, spin 1/2), 1.92 eV for Ca on Sb (+, spin 1) and 3.99 eV for Sb on Ca (+). Where a defect costs more at a greater charge, by these energies it never takes that charge with the Fermi level in the gap. Interstitial Ca (2+) has 4 Sb at 3.03 Å and 4 Ca at 3.15 Å.", "n-type limit: −0.65 eV, counted from the conduction-band bottom into the gap, and so inside the band. Only with the Fermi level there would the Ca vacancy (2−) cost nothing. This is in the growth that favours n-type doping most, with chemical potentials, counted from the elements at 0 K, of 0.00 eV for Ca and −3.20 eV for Sb, in equilibrium with elemental Ca.", "In that growth, with the Fermi level at the conduction-band bottom, the formation energies, in the order in which the acceptors would pin it, are 1.31 eV for the Ca vacancy (2−), 1.09 eV for the Ca vacancy (−, spin 1/2), 4.24 eV for Sb on Ca (3−), 3.70 eV for Sb on Ca (−, spin 1) and 3.89 eV for interstitial Sb (−). Where a defect costs more at a greater charge, by these energies it never takes that charge with the Fermi level in the gap. Around the Ca vacancy (2−), its 4 nearest Sb (at first 3.27 Å away) move about 0.1 Å outwards, and its 8 nearest Ca (at first 3.35 to 3.76 Å away) move by 0.1 to 0.3 Å inwards.", "The Sb vacancy (3+), the Sb vacancy (2+), interstitial Sb (+), Ca on Sb (5+), Ca on Sb (4+), Sb on Ca (3+) and Sb on Ca (2+) are left out, since each doesn't hold that charge here, and takes electrons from the valence band or from distant atoms. The Sb vacancy (−), interstitial Sb (3−), interstitial Sb (2−), Ca on Sb (−), Sb on Ca (5−), Sb on Ca (2−) and Sb on Ca (4−) are left out, since each doesn't hold that charge here, and gives electrons to the conduction band or to distant atoms. Whether a defect holds a charge was tested only in PBEsol or r²SCAN, so a state that is left out might be held with the Fermi level between r²SCAN's band edge and HSE06's. Both limits lie beyond r²SCAN's own band edges, so such a state could pin the Fermi level sooner.", "The remaining notes are on the crystal's structure and ground state.", "In r²SCAN+rVV10, a gap as narrow as this crystal's is often half the real one, or less."]}, "run_times": {"this_property": ["Our DFT code, r²SCAN single point, 2 runs (6 atoms): 4 s (75 k-points) and 7 s (243 k-points) on 4 vCPUs (AMD EPYC).", "Our DFT code, r²SCAN single point with band energies, 2 runs (6 atoms, 147 k-points): 8 s (bands at 10 k-points) and 9 s (bands at 67 k-points) on 4 vCPUs (AMD EPYC).", "Our DFT code, HSE06 single point with band energies, 2 runs (6 atoms, 72 k-points): 44 s (bands at 2 k-points) and 61 s (bands at 3 k-points) on 16 vCPUs (Intel Xeon).", "Our DFT code, r²SCAN single point with band energies (6 atoms, 147 k-points, bands at 4 k-points): 11 s on 4 vCPUs (Intel Xeon).", "Our DFT code, r²SCAN DFPT permittivity and Born charges with their ground state (6 atoms, 75 k-points): 7.8 min on 4 vCPUs (Intel Xeon).", "Our DFT code, r²SCAN DFPT Γ-point phonons with their ground state (6 atoms, 75 k-points): 21 min on 4 vCPUs (Intel Xeon).", "pydefect, finite-size charge corrections, 81 runs: 1 to 4 s each on 4 vCPUs, summing to 3.5 min.", "Its runs, timed or not, include those on the perfect crystal, and any on an element, but not those behind its hull of competing phases."]}}